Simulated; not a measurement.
{"formula": "MgSnF4", "space_group": "P-1", "property": "electric field gradients and quadrupole couplings", "method": {"name": "r²SCAN", "program": "dft", "known_error": "In our tests on 74 crystals, 83 quadrupole couplings of various elements lay typically 10% from the measured ones, and within 25% four times in five, though small ones can be far off."}, "notes": ["The gradients are for atoms at rest. Vzz is the tensor's principal value of largest size. A coupling is the size of eQVzz/h, for the isotope's tabulated quadrupole moment Q (Stone, IAEA, INDC(NDS)-0833, 2021). A site's number counts its element's sites in the structure's order.", "Spin–orbit coupling is left out, which can move the gradients at and beside Sn. In our tests it moved some heavy elements' by next to nothing, and Bi's in Bi₂Se₃ by over half.", "The remaining notes are on the crystal's structure and ground state.", "The gap of a halide in r²SCAN is typically 25 to 35% too narrow, by our tests."], "caution": "Some of these results are doubtful; see the notes after them.", "values": {"sites": {"Mg1": {"Vzz_1e21_V_per_m2": 0.92, "asymmetry": 0.58, "Vzz_axis": "at 69° to its shortest bond (to F)", "isotope": "25Mg", "quadrupole_coupling_size_MHz": 4.44, "highest_NQR_line_MHz": 1.26}, "Mg2": {"Vzz_1e21_V_per_m2": -0.91, "asymmetry": 0.89, "Vzz_axis": "at 28° to its shortest bond (to F)", "isotope": "25Mg", "quadrupole_coupling_size_MHz": 4.39, "highest_NQR_line_MHz": 1.18}, "Sn": {"Vzz_1e21_V_per_m2": -19.5, "asymmetry": 0.23}, "F1": {"Vzz_1e21_V_per_m2": -6.09, "asymmetry": 0.48}, "F2": {"Vzz_1e21_V_per_m2": 7.63, "asymmetry": 0.64}, "F3": {"Vzz_1e21_V_per_m2": -4.39, "asymmetry": 0.4}, "F4": {"Vzz_1e21_V_per_m2": -3.89, "asymmetry": 0.28}}}, "structure": {"cell": {"a": 4.967, "b": 5.423, "c": 6.6, "alpha": 73.39, "beta": 71.06, "gamma": 89.87}, "sites": [["Mg", "1a", 0, 0, 0], ["Mg", "1e", 0.5, 0.5, 0], ["Sn", "2i", 0.231, 0.7337, 0.5722], ["F", "2i", 0.0183, 0.9669, 0.3066], ["F", "2i", 0.1864, 0.4475, 0.298], ["F", "2i", 0.2425, 0.3382, 0.8856], ["F", "2i", 0.3367, 0.8193, 0.8846]], "relaxed_in": "r²SCAN", "starting_structure": "a calculated one from the Alexandria database"}, "ground_state": {"method": "r²SCAN", "program": "dft", "energy_above_hull_meV_per_atom": 25, "magnetic_order": "none"}, "notes_on_the_results": {"notes": ["Where the asymmetry is near 1, Vzz's sign and axis say little.", "The remaining notes are on the crystal's structure and ground state.", "Learned potentials relaxed some other structures of this formula and put them higher, and DFT didn't calculate them, so one may still be lower."]}, "run_times": {"this_property": ["r²SCAN single point with electric field gradients (12 atoms, 280 k-points): 8 s on 16 vCPUs (AMD EPYC)."]}}